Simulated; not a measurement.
{"material": "amorphous Ta₀.₈Si₀.₂O₂.₄ on GaN", "family": "amorphous insulators on GaN and silicon carbide", "design": {"channel": "GaN", "host": "Ta", "guest": "Si", "share": 0.2, "nitrogen": 0}, "what": "one cell of amorphous Ta₀.₈Si₀.₂O₂.₄", "formula": "Ta24O72Si6", "method": "Quenched from the melt with the learned potential PET-MAD, which also gave the vibrations, and relaxed with its cell in r²SCAN (our DFT code). The gap with vibrations is from one snapshot, so its difference from the gap at rest is noisy. A gap is at Γ. It passes over one filled level for every 20 anions, and up to as many empty ones that are spread over fewer than ten atoms. The optical permittivity is from r²SCAN in VASP.", "check_against_measurements": {"summary": "Barriers for holes were compared with 18 photoemission values from three groups, mostly of simple oxides on GaN. A change of insulator within one group's values was 0.63 eV off, against 1.03 eV for predicting no change, but among the metal oxides alone it was hardly better than predicting no change. Barriers for electrons failed the same check (1.6 eV off, no better than no change), and oxynitrides, the interface's own dipole and the other properties are unchecked.", "properties": {"barrier for holes": {"bar": "missed, with an error in a change of 0.63 eV, where 0.5 was allowed and predicting no change gives 1.03", "least_change_taken_as_resolved": "0.65 eV"}}, "failed": {"barrier for electrons": "an error in a change of 1.63 eV, against a bar of 0.50 and 1.60 for predicting no change"}}, "known_limit": "Against 12 measured cases on GaN and SiC, ten of this method's conduction edges were within about 0.8 eV, as often high as low. MgO's was about 3 eV too low, and that of an oxide of Al and Ti 1.5 eV too high. So a change in the barrier for electrons between insulators was no better than predicting none.", "caveats": ["By our own rule, a cell is partly crystallised if its cations' strongest Bragg peak is over half a perfect crystal's. Glassy ones have 0.15 to 0.4 of it, and some lie between.", "The hybrid's gaps of these glasses can miss those of real films by about 2 eV either way. Silica's is 9.9 eV against a measured 8.9 (Afanas'ev and Stesmans, 2000), and MgO's barriers on GaN are 2.3 eV for holes and 0.1 for electrons, against a measured 1.2 and 2.8 (Supardan and colleagues, 2019)."], "quench_ps": 13.8, "partly_crystallised": false, "density_g_cm3": 5.597, "optical_permittivity_zz": 3.294, "gap_ev": {"r2scan": 4.091, "hse06": 5.188, "dielectric_dependent_pbe0": 6.462, "dielectric_dependent_pbe0_with_vibrations": 6.271}, "cations": {"Si": {"anions_around": 4.0, "median_bond_angstrom": 1.637}, "Ta": {"anions_around": 5.542, "median_bond_angstrom": 1.94}}, "largest_force_left_ev_angstrom": 0.026, "structure_from_learned_potential": {"lattice_angstrom": [[11.868, 0.0, 0.0], [0.0, 11.868, 0.0], [0.0, 0.0, 11.868]], "sites_fractional": [["O", 0.6026, 0.2029, 0.21], ["O", 0.2379, 0.3313, 0.81], ["O", 0.0013, 0.2381, 0.0142], ["O", 0.721, 0.1083, 0.3623], ["Ta", 0.1397, 0.4566, 0.8096], ["Ta", 0.4351, 0.5407, 0.8421], ["O", 0.0142, 0.8862, 0.5707], ["Ta", 0.1651, 0.8594, 0.5473], ["O", 0.4715, 0.0254, 0.6307], ["O", 0.9173, 0.7087, 0.5059], ["Ta", 0.8462, 0.8603, 0.566], ["O", 0.9175, 0.8437, 0.8009], ["O", 0.3542, 0.8854, 0.3011], ["O", 0.3133, 0.5419, 0.52], ["O", 0.6546, 0.5915, 0.0293], ["Ta", 0.1464, 0.2887, 0.06], ["Ta", 0.4912, 0.808, 0.2699], ["Ta", 0.6297, 0.6554, 0.7159], ["O", 0.2697, 0.2154, 0.999], ["Ta", 0.3666, 0.2475, 0.8643], ["O", 0.1947, 0.9025, 0.1605], ["O", 0.8429, 0.487, 0.114], ["O", 0.4165, 0.2368, 0.7036], ["Si", 0.2356, 0.947, 0.2849], ["O", 0.7043, 0.5653, 0.5752], ["O", 0.9377, 0.4574, 0.5408], ["O", 0.4404, 0.5754, 0.0057], ["O", 0.4918, 0.1847, 0.9466], ["O", 0.5239, 0.6809, 0.1634], ["O", 0.1561, 0.4251, 0.9972], ["O", 0.9504, 0.6309, 0.7267], ["O", 0.2836, 0.1063, 0.7941], ["O", 0.8125, 0.2681, 0.2123], ["Si", 0.7084, 0.2272, 0.2946], ["O", 0.9022, 0.6752, 0.9651], ["O", 0.2363, 0.9613, 0.9503], ["O", 0.533, 0.5285, 0.7118], ["O", 0.0908, 0.2985, 0.4482], ["O", 0.7657, 0.7457, 0.65], ["O", 0.6236, 0.8316, 0.9763], ["O", 0.6343, 0.0427, 0.0443], ["Ta", 0.8183, 0.4266, 0.2586], ["Ta", 0.7943, 0.5598, 0.9702], ["Si", 0.1839, 0.5668, 0.5483], ["O", 0.1175, 0.5213, 0.4361], ["O", 0.652, 0.5082, 0.247], ["O", 0.1603, 0.2849, 0.2179], ["Ta", 0.8734, 0.5972, 0.5982], ["O", 0.2924, 0.5515, 0.7978], ["Ta", 0.86, 0.9945, 0.8166], ["Ta", 0.3858, 0.5176, 0.3773], ["O", 0.65, 0.8775, 0.2468], ["O", 0.7322, 0.6143, 0.8245], ["O", 0.2316, 0.0844, 0.3006], ["O", 0.9654, 0.4113, 0.3166], ["O", 0.1647, 0.7013, 0.5591], ["O", 0.1003, 0.5969, 0.8746], ["O", 0.2893, 0.1709, 0.5027], ["Ta", 0.0172, 0.7308, 0.8652], ["Si", 0.2171, 0.853, 0.0338], ["O", 0.7541, 0.2341, 0.9876], ["O", 0.8411, 0.898, 0.4067], ["O", 0.4165, 0.4747, 0.2201], ["Si", 0.6908, 0.9496, 0.9626], ["O", 0.2124, 0.9966, 0.6395], ["O", 0.442, 0.3871, 0.8805], ["O", 0.3449, 0.8534, 0.5415], ["O", 0.525, 0.9244, 0.401], ["Ta", 0.1687, 0.9775, 0.8078], ["O", 0.8116, 0.5501, 0.3733], ["O", 0.7111, 0.3413, 0.3705], ["O", 0.162, 0.8993, 0.3944], ["O", 0.6946, 0.9843, 0.8276], ["O", 0.8283, 0.957, 0.9765], ["O", 0.8437, 0.9908, 0.6547], ["O", 0.1375, 0.494, 0.6536], ["Ta", 0.4951, 0.8876, 0.5551], ["O", 0.8642, 0.1652, 0.8066], ["O", 0.3122, 0.3581, 0.3719], ["Ta", 0.6148, 0.202, 0.0482], ["O", 0.0311, 0.0347, 0.8362], ["Ta", 0.5398, 0.5047, 0.1262], ["O", 0.5372, 0.7646, 0.6394], ["O", 0.0992, 0.7983, 0.9875], ["O", 0.6134, 0.7115, 0.3862], ["O", 0.5772, 0.3682, 0.0632], ["O", 0.5231, 0.4834, 0.4378], ["Ta", 0.6593, 0.5684, 0.4103], ["Ta", 0.3423, 0.1161, 0.6383], ["Ta", 0.4896, 0.7483, 0.0172], ["Ta", 0.2154, 0.2394, 0.3667], ["O", 0.4683, 0.8701, 0.1246], ["Si", 0.024, 0.4214, 0.4395], ["O", 0.5151, 0.6923, 0.8476], ["O", 0.1419, 0.828, 0.7658], ["O", 0.0073, 0.3659, 0.8202], ["O", 0.8105, 0.4217, 0.8937], ["O", 0.6768, 0.9128, 0.5347], ["Ta", 0.6956, 0.9519, 0.3752], ["O", 0.3259, 0.7719, 0.0058], ["Ta", 0.8914, 0.2817, 0.9029], ["O", 0.4015, 0.6696, 0.3397]]}, "structure_after_r2scan": {"lattice_angstrom": [[12.168, -0.409, 0.136], [-0.409, 11.787, -0.027], [0.136, -0.027, 11.729]], "sites_fractional": [["O", 0.5867, 0.1877, 0.2064], ["O", 0.2421, 0.3295, 0.8005], ["O", 0.9911, 0.254, 0.0332], ["O", 0.7078, 0.0915, 0.3565], ["Ta", 0.1474, 0.4516, 0.8057], ["Ta", 0.4365, 0.5406, 0.8379], ["O", 0.0119, 0.8849, 0.5593], ["Ta", 0.1554, 0.8523, 0.5477], ["O", 0.4583, 0.019, 0.6212], ["O", 0.8963, 0.7095, 0.5072], ["Ta", 0.8432, 0.8662, 0.5642], ["O", 0.923, 0.84, 0.8156], ["O", 0.3666, 0.9307, 0.3004], ["O", 0.3043, 0.5653, 0.5151], ["O", 0.6724, 0.6005, 0.0533], ["Ta", 0.1431, 0.2963, 0.0617], ["Ta", 0.4799, 0.8301, 0.2563], ["Ta", 0.6375, 0.6645, 0.7228], ["O", 0.25, 0.2128, 0.993], ["Ta", 0.3593, 0.2472, 0.8642], ["O", 0.2065, 0.8957, 0.1582], ["O", 0.8347, 0.4771, 0.1189], ["O", 0.4212, 0.2344, 0.7065], ["Si", 0.2405, 0.9569, 0.2814], ["O", 0.7132, 0.5686, 0.5884], ["O", 0.9437, 0.4415, 0.5406], ["O", 0.456, 0.5734, 0.0045], ["O", 0.4765, 0.1881, 0.9531], ["O", 0.5179, 0.6961, 0.159], ["O", 0.1676, 0.4305, 0.9915], ["O", 0.9397, 0.6272, 0.7213], ["O", 0.278, 0.107, 0.788], ["O", 0.7948, 0.2574, 0.2071], ["Si", 0.6914, 0.2092, 0.2906], ["O", 0.913, 0.6669, 0.969], ["O", 0.257, 0.9505, 0.9392], ["O", 0.5349, 0.5305, 0.7122], ["O", 0.088, 0.2881, 0.4413], ["O", 0.7576, 0.7663, 0.6678], ["O", 0.6217, 0.8314, 0.9816], ["O", 0.6271, 0.0483, 0.0252], ["Ta", 0.8077, 0.4134, 0.2654], ["Ta", 0.798, 0.557, 0.9747], ["Si", 0.1742, 0.5639, 0.5386], ["O", 0.1162, 0.5096, 0.4242], ["O", 0.6563, 0.5163, 0.2608], ["O", 0.1739, 0.3015, 0.2171], ["Ta", 0.8762, 0.5799, 0.5878], ["O", 0.2974, 0.5517, 0.796], ["Ta", 0.8722, 0.9896, 0.826], ["Ta", 0.3943, 0.5363, 0.3846], ["O", 0.6313, 0.887, 0.2363], ["O", 0.7204, 0.6111, 0.8394], ["O", 0.2227, 0.0932, 0.2927], ["O", 0.9527, 0.3928, 0.316], ["O", 0.1346, 0.6913, 0.5496], ["O", 0.1012, 0.595, 0.8586], ["O", 0.2911, 0.1766, 0.4984], ["Ta", 0.0207, 0.7243, 0.8556], ["Si", 0.2247, 0.8457, 0.0285], ["O", 0.7406, 0.2468, 0.9784], ["O", 0.847, 0.9036, 0.3993], ["O", 0.4272, 0.4907, 0.2309], ["Si", 0.6916, 0.951, 0.9606], ["O", 0.2141, 0.9927, 0.6358], ["O", 0.436, 0.389, 0.8869], ["O", 0.3298, 0.828, 0.554], ["O", 0.5285, 0.8942, 0.4127], ["Ta", 0.1723, 0.9712, 0.8085], ["O", 0.8139, 0.5277, 0.3956], ["O", 0.6925, 0.3247, 0.3668], ["O", 0.1743, 0.8955, 0.3926], ["O", 0.7097, 0.9709, 0.8228], ["O", 0.8235, 0.964, 0.9872], ["O", 0.8658, 0.9913, 0.6616], ["O", 0.1387, 0.485, 0.6472], ["Ta", 0.4746, 0.8702, 0.5609], ["O", 0.88, 0.16, 0.8232], ["O", 0.3142, 0.3735, 0.3823], ["Ta", 0.6034, 0.2039, 0.044], ["O", 0.0437, 0.0291, 0.8477], ["Ta", 0.5503, 0.5152, 0.1293], ["O", 0.5375, 0.7536, 0.6316], ["O", 0.1056, 0.7993, 0.9758], ["O", 0.6759, 0.7329, 0.3959], ["O", 0.5762, 0.3737, 0.0738], ["O", 0.5252, 0.5191, 0.4546], ["Ta", 0.6724, 0.5828, 0.4155], ["Ta", 0.3426, 0.1165, 0.6312], ["Ta", 0.4813, 0.7516, 0.0115], ["Ta", 0.219, 0.247, 0.366], ["O", 0.4514, 0.8808, 0.1077], ["Si", 0.0214, 0.4059, 0.4324], ["O", 0.5124, 0.7007, 0.8441], ["O", 0.1355, 0.823, 0.7466], ["O", 0.0155, 0.3591, 0.8269], ["O", 0.8271, 0.4283, 0.8874], ["O", 0.6897, 0.9218, 0.5387], ["Ta", 0.7, 0.9312, 0.3769], ["O", 0.3181, 0.7544, 0.0034], ["Ta", 0.8915, 0.2847, 0.915], ["O", 0.4123, 0.6927, 0.3446]]}, "run_times": ["r²SCAN and HSE06 on the channel's crystal in our DFT code (4 atoms): 11 s on 16 vCPUs (Intel Xeon).", "melt, quench and vibrations of the glass with PET-MAD, 6 runs (102 atoms): 1,055 to 2,287 s each on 4 vCPUs (AMD EPYC, Intel Xeon).", "r²SCAN relaxation of the glass in our DFT code, 6 runs (102 atoms): 179 to 364 s each on 16 vCPUs (AMD EPYC, Intel Xeon).", "levels of the glass in our DFT code, once with HSE06 and twice with dielectric-dependent PBE0, 6 runs (102 atoms): 189 to 661 s each on 16 vCPUs (AMD EPYC, Intel Xeon).", "melt and quench of the insulator on the channel with PET-MAD, 10 runs (279 atoms): 1,370 to 1,750 s each on 16 vCPUs (AMD EPYC).", "r²SCAN relaxation of the stack in our DFT code, 10 runs (369 atoms): 388 to 799 s each on 16 vCPUs (AMD EPYC, Intel Xeon)."]}